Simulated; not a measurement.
{"formula": "BaPtTeO6", "space_group": "P312", "property": "band gap", "method": {"name": "HSE06, without phonons or spin–orbit coupling, but for the values that name the coupling", "program": "dft", "known_error": "We have no test on such crystals, and in our tests on nine compounds of Pd, Pt or Ir without moments, none an oxide, fluoride or chloride, HSE06 missed the measured gap by 0.3 eV on average, either way."}, "notes": ["If this gap lies between the filled and the empty d levels of Pt, excitations within that shell can absorb light far below it.", "HSE06's band edges were sought on its k-mesh, at points where the ground state's bands lie at or near their edges, and where its own levels pointed to a narrower gap. So a place that symmetry doesn't fix is usually taken from those bands, and is only rough.", "The change that spin–orbit coupling makes to the gap is from HSE06 made self-consistent with it.", "Coordinates of k are in the reciprocal axes of the conventional cell."], "values": {"band_gap_eV": 3.96, "gap_type": "direct", "valence_top_at": "near k = (0.33, 0.33, 0.05)", "conduction_bottom_at": "near k = (0.33, 0.33, 0.05)", "least_direct_gap_eV": 3.96, "band_gap_with_spin_orbit_eV": 3.77, "least_direct_gap_with_spin_orbit_eV": 3.77}, "structure": {"cell": {"a": 5.255, "c": 5.831}, "sites": [["Ba", "1a", 0, 0, 0], ["Pt", "1d", "1/3", "2/3", 0.5], ["Te", "1f", "2/3", "1/3", 0.5], ["O", "6l", 0.3773, 0.01, 0.6865]], "relaxed_in": "r²SCAN", "starting_structure": "a calculated one, made by putting other elements into a structure from the Materials Project or the Crystallography Open Database and relaxing it with the learned potential PET-OMat"}, "ground_state": {"method": "r²SCAN", "program": "dft", "energy_above_hull_meV_per_atom": 0, "band_gap_eV": 2.62, "band_gap_with_spin_orbit_eV": 2.47, "magnetic_order": "none"}, "notes_on_the_results": {"notes": ["The valence bands are as high at M, to within 0.01 eV."]}, "run_times": {"this_property": ["HSE06 single point with band energies, 2 runs (9 atoms): 16 s (48 k-points, bands at 1 k-point) and 21 s (81 k-points, bands at 4 k-points) on 16 vCPUs (AMD EPYC).", "HSE06+SOC single point with band energies (9 atoms, 48 k-points, bands at 1 k-point): 2.3 min on 16 vCPUs (AMD EPYC).", "Together these used 46 vCPU-minutes."]}}